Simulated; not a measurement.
{"formula": "BaLaAlO4", "space_group": "P2_12_12_1", "property": "Seebeck coefficient against doping and temperature", "of": {"carriers": "holes"}, "method": {"name": "Boltzmann equation at a constant relaxation time, on r²SCAN's bands with spin–orbit coupling", "program": "The DFT code and BoltzTraP2 26.3.1", "known_error": "In our only tests with gaps over 1 eV in r²SCAN, on three oxides and TiCoSb, whose gaps reach 2.2 eV, it fell short of all 14 measured coefficients, typically by a third. Our checks add no k-points between the lines that a note describes, so a value can occasionally be off by several times what they show, above all where many bands cross near an edge, as in a supercell."}, "notes": ["Each mass is that of one parabolic band with as many holes and the same conductivity or Seebeck coefficient.", "The values without an axis are for grains of all orientations side by side.", "While one sign of carrier conducts, the coefficient depends on how the relaxation time changes with energy, and not on its length. The second set of values has scattering in proportion to the density of states, which in doped crystals missed measurements by more, nearly always falling short, and sometimes had the wrong sign.", "Doping only moves the Fermi level in the static crystal's bands, which is crude at 10²¹ per cm³. Phonon drag and polarons are left out, and whether the crystal can be so doped or so heated isn't calculated.", "The remaining notes are on the crystal's structure and ground state.", "The gap in r²SCAN is typically 20 to 30% too narrow, by our tests."], "caution": "Some of these results are doubtful; see the notes after them.", "structure": {"cell": {"a": 5.831, "b": 7.279, "c": 9.86}, "sites": [["Ba", "4a", 0.0126, 0.0859, 0.419], ["La", "4a", 0.0157, 0.2472, 0.8028], ["Al", "4a", 0.0174, 0.5271, 0.4161], ["O", "4a", 0.0053, 0.4154, 0.5753], ["O", "4a", 0.1177, 0.7496, 0.4492], ["O", "4a", 0.2414, 0.4359, 0.3159], ["O", "4a", 0.2409, 0.9874, 0.1726]], "relaxed_in": "r²SCAN", "starting_structure": "a calculated one from the Materials Project"}, "values": {"net_doping_per_cm3": [1e+18, 1e+19, 1e+20, 1e+21], "seebeck_coefficient_microvolt_per_K": {"300 K": [752, 553, 355, 159], "600 K": [808, 610, 412, 214], "900 K": [844, 646, 447, 250]}, "seebeck_coefficient_with_scattering_by_density_of_states_microvolt_per_K": {"300 K": [733, 534, 336, 141], "600 K": [791, 592, 394, 196], "900 K": [825, 627, 428, 230]}, "seebeck_coefficient_by_axis_microvolt_per_K": {"a": {"300 K": [739, 540, 343, 156], "600 K": [834, 636, 438, 247], "900 K": [886, 688, 490, 294]}, "b": {"300 K": [758, 560, 361, 163], "600 K": [802, 603, 405, 204], "900 K": [827, 628, 430, 230]}, "c": {"300 K": [745, 546, 348, 149], "600 K": [797, 599, 400, 202], "900 K": [835, 637, 439, 241]}}, "conductivity_over_relaxation_time_1e18_per_ohm_m_s": {"300 K": [0.0064, 0.064, 0.64, 5.9], "600 K": [0.0049, 0.049, 0.48, 4.6], "900 K": [0.0039, 0.039, 0.39, 3.7]}, "conductivity_over_relaxation_time_by_axis_1e18_per_ohm_m_s": {"a": {"300 K": [0.0042, 0.042, 0.41, 3.6], "600 K": [0.0033, 0.033, 0.33, 3.2], "900 K": [0.0031, 0.031, 0.31, 3.1]}, "b": {"300 K": [0.012, 0.12, 1.2, 11], "600 K": [0.0089, 0.088, 0.88, 8.3], "900 K": [0.0066, 0.066, 0.66, 6.2]}, "c": {"300 K": [0.0035, 0.035, 0.35, 3.2], "600 K": [0.0025, 0.025, 0.24, 2.2], "900 K": [0.0019, 0.019, 0.18, 1.7]}}, "fermi_level_below_the_valence_band_top_eV": {"300 K": [-0.17, -0.11, -0.05, 0.02], "600 K": [-0.39, -0.27, -0.15, -0.03], "900 K": [-0.63, -0.45, -0.27, -0.09]}, "conductivity_mass_in_electron_masses": {"300 K": [4.4, 4.4, 4.4, 4.7], "600 K": [5.8, 5.8, 5.8, 6.2], "900 K": [7.3, 7.3, 7.3, 7.7]}, "seebeck_mass_in_electron_masses": {"300 K": [7.4, 7.4, 7.3, 6.6], "600 K": [5.7, 5.7, 5.7, 5.4], "900 K": [5.0, 5.0, 5.0, 4.9]}, "highest_power_factor_over_relaxation_time_1e10_W_per_m_K2_s": {"300 K": 15, "600 K": 21, "900 K": 23}, "doping_at_that_power_factor_per_cm3": {"300 K": 8e+20, "600 K": 1e+21, "900 K": 1e+21}, "seebeck_coefficient_at_that_power_factor_microvolt_per_K": {"300 K": 178, "600 K": 214, "900 K": 250}, "gap_of_these_bands_eV": 5.03}, "ground_state": {"method": "r²SCAN", "program": "dft", "energy_above_hull_meV_per_atom": 0, "magnetic_order": "none"}, "notes_on_the_results": {"notes": ["The bands have a gap of 5.03 eV, against a gap of 5.04 eV without spin–orbit coupling. r²SCAN puts empty f bands too low and filled ones too high, so these results would be unreliable if the narrow f bands of La lay near a band edge, which this calculation doesn't tell.", "Within 0.3 eV of their top, the valence bands have maxima at the zone-boundary point k = (0.5, 0, 0.5) (one valley, shared by 2 bands), at Γ (one valley, shared by 3 bands of one spin, 0.05 eV lower), at Γ (one valley, 0.15 eV lower), at the zone-boundary point k = (0, 0, 0.5) (one valley, in one spin–orbit branch, 0.17 eV lower) and further off at other points. Here k is in the reciprocal axes of the conventional cell. Valleys with a barrier of under 15 meV between them count as one. Where the coupling parts the spins, a valley that is named for a point may lie beside it. Where two bands cross, the interpolation can make the crossing look like a valley.", "The sums count the calculated bands' states within 1.2 eV of the band edges, with BoltzTraP2's limit on the Fermi function's argument (fd._FD_XMAX) set to 60. For the second set, our script finds the mean squared velocity at each energy in bins of 0.005 meV, on up to eight randomly shifted k-meshes.", "BoltzTraP2 interpolated the bands from 252 k-points that symmetry leaves distinct, and misses further points near the edges by about 1 meV. The crystal's lattice planes lie up to 9.9 Å apart, so each k-point near a band edge was put on a line of 12 across the zone, at right angles to those planes. As a check, the sums were repeated with lines of half as many, and with a Fourier series that is smoother from one line to the next, each time with other random shifts. That changes the given tables of Seebeck coefficients and conductivities by 4% or less, with a coefficient's size taken as at least 86 μV/K and at most 500.", "The highest power factor is sought among the dopings of 10¹⁷ to 10²¹ per cm³ that give the coefficient the carriers' own sign, and leave the Fermi level within 0.5 eV of the gap. At 600 and 900 K it is still rising at one of those limits."]}, "run_times": {"this_property": ["r²SCAN+SOC single point with band energies, 2 runs (28 atoms, 24 k-points): 55 s (bands at 24 k-points) and 2.2 min (bands at 97 k-points) on 16 vCPUs (AMD EPYC).", "r²SCAN+SOC single point with band energies (28 atoms, 24 k-points, bands at 161 k-points): 6.7 min on 16 vCPUs (Intel Xeon).", "BoltzTraP2, band interpolation and Boltzmann transport, 3 runs (28 atoms, 100 bands): from 71 s to 2.0 min (both of those: 252 irreducible k-points) on 4 vCPUs, summing to 4.4 min.", "BoltzTraP2, band interpolation and search for valleys (28 atoms, 100 bands, 97 irreducible k-points): 2 s on 4 vCPUs (Intel Xeon).", "Together these used 2.9 vCPU-hours."]}}